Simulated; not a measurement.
{"formula": "Y3Al5O12", "space_group": "Ia-3d", "property": "a dopant's or impurity's charge states, levels and formation energy", "of": {"defect": "Sb on Y's site"}, "series": ["Guests on Y's site in Y3Al5O12 (Ia-3d)", "Sb on Y's site in different crystals"], "results": {"r²SCAN": {"method": {"name": "r²SCAN supercell at one k-point, searched from several starting structures in PBEsol, corrected for its size, and set against HSE06's band edges, with the energies of the states that are stable or nearly so from a larger supercell of 160 atoms", "program": "VASP 6.6.1 for the supercells and the alignment of the band edges, and our DFT code for the host's permittivities, gap in HSE06 and competing phases, with our own scripts for the search, the relaxations and the size correction", "known_error": "As it's run here, against 16 measured levels of s and p elements on a site (12 in Si or Ge), this method was 0.09 eV off on average, or 7% of the gap (34% at worst), where guessing mid-gap is 31% off. That passed our mark. It gave no value for 2 more. The tests of the method as it's run here weren't blind: the calculation, and our rules for which values count, were refined after results on those cases had been seen, though nothing was fitted to them. Formation energies were checked only for 8 interstitial 3d metals in Si, and were 0.43 eV (16%) from measured ones on average, and mostly too low.", "formation_energies": "They are VASP's, all raised by 0.10 eV, which is our DFT code's difference from it on single points at a charge of 0, each with its own elements. That is because VASP's PAW files here are lighter."}, "values": {"host_band_gap_in_HSE06_eV": 6.25, "stable_charges": [2, 1, 0], "further_charges_may_be_stable": true, "transition_levels": [{"charges": "+2/+1", "above_valence_band_eV": 2.36, "below_conduction_band_eV": 3.9}, {"charges": "+1/0", "above_valence_band_eV": 2.43, "below_conduction_band_eV": 3.82}], "formation_energy_with_fermi_level_at_valence_band_top_eV": {"+2": -3.43, "+1": -1.07, "0": 1.35}, "formation_energy_with_fermi_level_in_mid_gap_eV": 1.35, "growth_for_these_energies": {"favours_the_defect": "most", "chemical_potentials_from_elements_at_0_K_eV": {"Sb": -0.47, "Y": -6.94}, "in_equilibrium_with": ["solid Y₃Sb₅O₁₂ from the Materials Project", "solid Al₂O₃ from the Materials Project"]}, "unpaired_electrons": {"+2": 0, "+1": 1, "0": 0}, "capture_of_a_carrier": {"charge_before": 1, "captures": "electron", "zero_phonon_line_eV": 3.82, "relaxation_energy_eV": 1.1, "mean_phonon_energy_meV": 72, "huang_rhys_factor": 15.2, "classical_barrier_to_nonradiative_capture_eV": 1.7, "emission_peak_if_radiative_eV": 2.73, "emission_width_at_300_K_eV": 0.7}}, "bader_charges": {"method": "Bader's partition of r²SCAN's density in our DFT code, on VASP's structures and spins, in units of e. They are usually much smaller than formal charges.", "by_the_cell's_charge": {"+2": {"guest": 2.91, "atom_that_it_replaces": 2.25, "nearest_neighbours": [{"element": "O", "count": 8, "mean_charge": -1.53, "in_the_perfect_crystal": -1.64}]}, "+1": {"guest": 2.38, "atom_that_it_replaces": 2.25, "nearest_neighbours": [{"element": "O", "count": 8, "mean_charge": -1.56, "in_the_perfect_crystal": -1.64}]}, "0": {"guest": 1.97, "atom_that_it_replaces": 2.25, "nearest_neighbours": [{"element": "O", "count": 8, "mean_charge": -1.61, "in_the_perfect_crystal": -1.64}]}}}, "second_code": {"method": "Our DFT code repeated the stable states in r²SCAN as single points on VASP's structures and spins, with its own PAW files and its own energies of the elements. It then searched each for a lower electronic state, with the spin free and the atoms held. The structures, the band edges, any change in a larger supercell and any hydrogen-like estimate are taken from the first calculation, so those aren't checked.", "levels_above_valence_band": {"(+2/+1)": {"VASP_eV": 2.36, "dft_eV": 2.4, "difference_as_percent_of_the_gap": 0.8}, "(+1/0)": {"VASP_eV": 2.43, "dft_eV": 2.44, "difference_as_percent_of_the_gap": 0.1}}, "formation_energy_from_the_elements_in_mid_gap": {"VASP_eV": 7.72, "dft_eV": 7.82, "difference_as_percent": 1.3}, "search_by_charge": {"+2": "It found no state more than 0.05 eV lower.", "+1": "It found no state more than 0.05 eV lower.", "0": "It found no state more than 0.05 eV lower."}}, "g0w0": {"method": "Our DFT code ran G₀W₀ from r²SCAN, without spin–orbit coupling, on the host's own cell, with a k-mesh of 2×2×2, and on the defect's closed shells, with the supercell's 80 sites and one k-point. A closed shell's quasiparticle gives the level with the atoms held, and our own code corrects that for the cell's size, taking its charge as a point. VASP's energy of the relaxation that follows is added where an electron leaves, and subtracted where one arrives. A level that takes several electrons at once is the mean of its steps. These levels weren't converged in the cell's size or checked against measurements, and a d or f level can depend strongly on the functional from which G₀W₀ starts.", "host's_gap_eV": 7.38, "levels": {"(+2/+1)": {"r²SCAN's_level_as_percent_of_HSE06's_gap": 38, "G₀W₀'s_level_above_its_valence_band_eV": 2.76, "as_percent_of_its_gap": 37, "steps": [{"from_charge": 2, "to_charge": 1, "G₀W₀'s_level_with_the_atoms_held_eV": 4.03, "r²SCAN's_relaxation_energy_eV": 1.29, "change_in_a_larger_supercell_eV": 0.01}]}, "(+1/0)": {"r²SCAN's_level_as_percent_of_HSE06's_gap": 39, "G₀W₀'s_level_above_its_valence_band_eV": 2.7, "as_percent_of_its_gap": 37, "steps": [{"from_charge": 0, "to_charge": 1, "G₀W₀'s_level_with_the_atoms_held_eV": 1.7, "r²SCAN's_relaxation_energy_eV": 0.98, "change_in_a_larger_supercell_eV": 0.02}]}}}}, "HSE06": {"method": {"name": "HSE06 supercell at one k-point, with the atoms relaxed from where r²SCAN left them after a search in PBEsol, and corrected for its size, with r²SCAN's changes of energy in a larger supercell of 160 atoms", "program": "Our DFT code, after the semilocal runs in VASP 6.6.1, with our own scripts for the search, the relaxations and the size correction", "known_error": "As it's run here, against 18 measured levels of s and p elements on a site (13 in Si or Ge), this method was 0.08 eV off on average, or 9% of the gap (36% at worst), and mostly too high, where guessing mid-gap is 32% off. That passed our mark. The tests of the method as it's run here weren't blind: the calculation, and our rules for which values count, were refined after results on those cases had been seen, though nothing was fitted to them."}, "values": {"host_band_gap_eV": 6.28, "stable_charges": [2, 0], "further_charges_may_be_stable": true, "transition_levels": [{"charges": "+2/0", "above_valence_band_eV": 2.31, "below_conduction_band_eV": 3.97}]}}, "DD-RSH-CAM": {"method": {"name": "DD-RSH-CAM supercell at one k-point, with the atoms relaxed from where r²SCAN left them after a search in PBEsol, and corrected for its size, with r²SCAN's changes of energy in a larger supercell of 160 atoms", "program": "Our DFT code, after the semilocal runs in VASP 6.6.1, with our own scripts for the search, the relaxations and the size correction", "known_error": "As it's run here, against 16 measured levels of s and p elements on a site (13 in Si or Ge), this method was 0.10 eV off on average, or 10% of the gap (42% at worst), and mostly too high, where guessing mid-gap is 31% off. That passed our mark. It gave no value for 2 more. The tests of the method as it's run here weren't blind: the calculation, and our rules for which values count, were refined after results on those cases had been seen, though nothing was fitted to them."}, "values": {"host_band_gap_eV": 8.08, "stable_charges": [2, 0], "further_charges_may_be_stable": true, "transition_levels": [{"charges": "+2/0", "above_valence_band_eV": 3.52, "below_conduction_band_eV": 4.56}]}}}, "agreement": "The functionals r²SCAN, HSE06 and DD-RSH-CAM agree that this defect can turn positive (a donor level), but not on its charges: in r²SCAN it is stable at a charge of +2, +1 and 0; in HSE06 and DD-RSH-CAM at +2 and 0. A level counts here however deep it is, and needn't dope the crystal. Further charges may be stable in each. The one level that can be compared is (+2/0): HSE06 and DD-RSH-CAM put it 37% and 44% of the way up their gaps, and differ by 7% of the gap. These results aren't independent: the hybrids start from r²SCAN's structures and spins, or from each other's, and try no other charge, and r²SCAN takes HSE06's band edges.", "formation_energy_from_the_elements_in_mid_gap": {"about": "The guest comes from its element at 0 K, and any atom that it replaces returns to its own, so no compound limits their chemical potentials. The Fermi level is in the middle of HSE06's gap, and each method has its own lowest charge there. The elements have r²SCAN's structures and magnetic orders in each method, but for weak moments and moves worth under 0.05 eV, and any change that r²SCAN found in a larger supercell is added in each. Unless it's noted otherwise, the r²SCAN and rev-vdW-DF2 values are VASP's, shifted by our DFT code's difference from it on single points in r²SCAN. The HSE06 value comes from the same code and supercells as its levels, with no dispersion forces. The rev-vdW-DF2 value comes from single points in VASP on r²SCAN's structures and spins, at each charge within 0.5 eV of the lowest in r²SCAN. HSE06's and rev-vdW-DF2's formation energies haven't been checked against measurements. HSE06's value rests on elemental Y, and a hybrid is poorly suited to a metal with partly filled d bands.", "r²SCAN": {"program": "VASP, shifted towards our DFT code", "charge": 0, "energy_eV": 7.82}, "HSE06": {"program": "our DFT code", "charge": 0, "energy_eV": 7.82, "by_charge_with_fermi_level_at_valence_band_top_eV": {"+2": 3.19, "0": 7.82}}, "rev-vdW-DF2": {"program": "VASP, shifted towards our DFT code", "charge": 0, "energy_eV": 7.12}, "agreement": {"on_the_sign": "they agree", "spread_eV": 0.7, "spread_as_percent_of_the_mean_size": 9}}, "explaining_quantities": {"about": "These are for the first supercell, and the charges that came out stable, except those whose energy is only an estimate. Each functional relaxes from the last one's structure, and stops once it's predicted to gain under 8 meV more (16 in r²SCAN, after its first step), so distances may be a few hundredths of an Å off its own minimum, or still the last one's. One k-point can split bonds that should be equal, by as much as 6% for a soft centre in a narrow gap, and so a splitting of that size doesn't show a real distortion. A guest's move off its site may be false too. Orbitals are Kohn–Sham ones at the supercell's one k-point, which misses the band edges, and count from that functional's own valence-band top with no correction for the cell's charge, so they aren't transition levels. The nearest atoms needn't all be bonded.", "host_band_edges_on_r²SCAN's_structure_with_the_mean_potentials_aligned": {"r²SCAN": {"valence_band_top_eV": 0.0, "conduction_band_bottom_eV": 5.12}, "HSE06": {"valence_band_top_eV": -0.83, "conduction_band_bottom_eV": 5.42}}, "host_static_permittivity_in_r²SCAN_principal_values": [11.2, 11.2, 11.2], "r²SCAN": {"moments_and_shares": "within VASP's atomic spheres", "nearest_atoms_of_the_replaced_atom_Å": {"O": [2.31, 2.31, 2.31, 2.31, 2.44, 2.44, 2.44, 2.44]}, "by_charge": {"+2": {"nearest_atoms_Å": {"O": [2.1, 2.1, 2.11, 2.11, 2.31, 2.31, 2.32, 2.33]}, "guest_off_its_site_Å": 0.01, "largest_move_of_a_host_atom_Å": 0.21, "the_cell's_moment_μB": 0, "highest_filled_orbital": {"eV": -0.14, "percent_on_the_guest": 0}, "lowest_empty_orbital": {"eV": 2.51, "percent_on_the_guest": 38}}, "+1": {"nearest_atoms_Å": {"O": [2.22, 2.22, 2.23, 2.23, 2.4, 2.41, 2.41, 2.41]}, "guest_off_its_site_Å": 0.0, "largest_move_of_a_host_atom_Å": 0.09, "the_cell's_moment_μB": 1, "moment_on_the_guest_μB": 0.28, "highest_filled_orbital": {"eV": 1.57, "percent_on_the_guest": 33}, "lowest_empty_orbital": {"eV": 2.1, "percent_on_the_guest": 34}}, "0": {"no_atom_moved_in_this_functional": true, "nearest_atoms_Å": {"O": [2.34, 2.34, 2.35, 2.36, 2.46, 2.48, 2.5, 2.51]}, "guest_off_its_site_Å": 0.02, "largest_move_of_a_host_atom_Å": 0.05, "the_cell's_moment_μB": 0, "highest_filled_orbital": {"eV": 1.41, "percent_on_the_guest": 28}, "lowest_empty_orbital": {"eV": 5.37, "percent_on_the_guest": 2}}}}, "HSE06": {"moments_and_shares": "Hirshfeld's and Voronoi's, in our DFT code", "nearest_atoms_of_the_replaced_atom_Å": {"O": [2.3, 2.3, 2.31, 2.31, 2.44, 2.44, 2.44, 2.44]}, "by_charge": {"+2": {"nearest_atoms_Å": {"O": [2.09, 2.09, 2.09, 2.09, 2.31, 2.31, 2.32, 2.33]}, "guest_off_its_site_Å": 0.01, "largest_move_of_a_host_atom_Å": 0.22, "the_cell's_moment_μB": 0, "highest_filled_orbital": {"eV": -0.16, "percent_on_the_guest": 0}, "lowest_empty_orbital": {"eV": 3.76, "percent_on_the_guest": 31}}, "0": {"nearest_atoms_Å": {"O": [2.33, 2.33, 2.33, 2.35, 2.46, 2.47, 2.5, 2.5]}, "guest_off_its_site_Å": 0.02, "largest_move_of_a_host_atom_Å": 0.04, "the_cell's_moment_μB": 0, "highest_filled_orbital": {"eV": 1.79, "percent_on_the_guest": 26}, "lowest_empty_orbital": {"eV": 6.56, "percent_on_the_guest": 2}}}}, "DD-RSH-CAM": {"moments_and_shares": "Hirshfeld's and Voronoi's, in our DFT code", "nearest_atoms_of_the_replaced_atom_Å": {"O": [2.3, 2.3, 2.3, 2.3, 2.46, 2.46, 2.46, 2.46]}, "by_charge": {"+2": {"nearest_atoms_Å": {"O": [2.06, 2.07, 2.07, 2.07, 2.32, 2.33, 2.34, 2.35]}, "guest_off_its_site_Å": 0.01, "largest_move_of_a_host_atom_Å": 0.24, "the_cell's_moment_μB": 0, "highest_filled_orbital": {"eV": -0.16, "percent_on_the_guest": 0}, "lowest_empty_orbital": {"eV": 5.66, "percent_on_the_guest": 33}}, "0": {"nearest_atoms_Å": {"O": [2.31, 2.31, 2.32, 2.33, 2.47, 2.48, 2.51, 2.52]}, "guest_off_its_site_Å": 0.02, "largest_move_of_a_host_atom_Å": 0.04, "the_cell's_moment_μB": 0, "highest_filled_orbital": {"eV": 2.26, "percent_on_the_guest": 29}, "lowest_empty_orbital": {"eV": 8.37, "percent_on_the_guest": 3}}}}}, "structure": {"host": {"relaxed_in": "r²SCAN", "relaxed_by": "our DFT code", "cell": {"a": 12.01}, "sites": [["Y", "24c", 0.125, 0, 0.25], ["Al", "16a", 0, 0, 0], ["Al", "24d", 0.375, 0, 0.25], ["O", "96h", 0.0307, 0.0504, 0.649]], "starting_structure": "a measured one from the Crystallography Open Database"}, "defect_in_r²SCAN": {"supercell_vectors_Å": [[6.005, 6.005, -6.005], [6.005, 6.005, 6.005], [6.005, -6.005, -6.005]], "the_16_nearest_atoms_from_the_guest_by_charge_Å": {"+2": [["O", 1.68, 1.13, -0.56], ["O", 1.69, -1.12, 0.56], ["O", -1.69, 0.56, -1.12], ["O", -1.69, -0.55, 1.13], ["O", -0.31, -2.25, -0.38], ["O", 0.3, 0.38, 2.26], ["O", 0.3, -0.37, -2.27], ["O", -0.31, 2.28, 0.37], ["Al", 2.98, 0.01, 0.0], ["Al", -2.98, 0.01, 0.0], ["Al", 1.49, -3.02, -0.01], ["Al", -1.49, 0.02, 3.02], ["Al", -1.49, 0.0, -3.02], ["Al", 1.48, 3.03, 0.01], ["Al", -1.52, -2.97, -1.51], ["Al", 1.51, 1.51, 2.97]], "+1": [["O", 1.79, -1.18, 0.59], ["O", 1.79, 1.18, -0.59], ["O", -1.8, -0.59, 1.18], ["O", -1.8, 0.59, -1.18], ["O", -0.29, -2.36, -0.37], ["O", 0.29, 0.38, 2.36], ["O", 0.29, -0.37, -2.36], ["O", -0.29, 2.37, 0.37], ["Al", 2.99, 0.0, 0.0], ["Al", -3.0, 0.0, 0.0], ["Al", 1.49, -3.01, -0.01], ["Al", -1.5, 0.0, -3.02], ["Al", -1.5, 0.01, 3.02], ["Al", 1.49, 3.02, 0.01], ["Al", 1.51, -1.51, -2.99], ["Al", -1.51, -2.99, -1.51]], "0": [["O", -1.9, -0.61, 1.24], ["O", -1.9, 0.63, -1.22], ["O", 1.91, -1.22, 0.63], ["O", 1.91, 1.25, -0.62], ["O", -0.27, -2.42, -0.37], ["O", 0.28, -0.37, -2.44], ["O", 0.28, 0.38, 2.46], ["O", -0.27, 2.46, 0.38], ["Al", -3.0, 0.01, 0.01], ["Al", 3.01, 0.02, 0.01], ["Al", -1.5, 0.01, -3.01], ["Al", 1.51, -3.0, 0.01], ["Al", -1.5, 0.01, 3.02], ["Al", 1.51, 3.03, 0.01], ["Al", -1.5, -3.0, -1.5], ["Y", -1.49, -3.0, 1.51]]}}}, "notes": {"on all the methods": ["Charges from +2 to 0 were calculated, in a supercell of 80 atoms whose images lie 10.4 Å apart. There, at one mean-value k-point, away from Γ, VASP relaxed 24 defect structures with PBEsol, and then, with r²SCAN, the best at each charge that the defect held. A relaxation stops, often at its first step in the second functional, once it is predicted to gain under 4 meV more in the first or 8 meV in the second (16 after its first step), and that gain is counted. One that runs out of steps may have up to 50 meV left. The size correction (after Kumagai and Oba) uses a static permittivity of 11.2. Of the structures in PBEsol, 12 began from random distortions, at charges of +2, +1 and 0. Where PBEsol left other forms near the best there, the lowest few were relaxed in r²SCAN too. That stage found no clearly lower state that is counted. Since the first supercell's size can decide between close structures, one more of them, at a charge of +1, was relaxed in r²SCAN in a larger one too. No clearly lower state came of that.", "No run was made at a negative charge, since the search stops where PBEsol shows no level of the defect's own for more electrons, so such a state isn't ruled out.", "Only the nearest neighbours are listed, so longer bonds may be left out.", "Every value leaves out spin–orbit coupling, which in r²SCAN hardly changes the host's gap.", "The host was relaxed with its symmetry kept. On a coarser k-mesh that both codes took, VASP's gap with the supercell's PAW files differs from our DFT code's in HSE06 by +0.012 eV (+0.2%).", "DD-RSH-CAM's share of exact exchange comes from the electronic permittivity in r²SCAN, and wasn't made self-consistent. Fitted to the screening in the random-phase approximation on r²SCAN's bands, its inverse range is 1.45 Å⁻¹.", "The search can still miss a lower structure. In 91 settled defects of a random sample, twelve further random starting structures at each charge that they held lowered the least energy at some Fermi level by over 0.1 eV in 11, in r²SCAN's first supercell. The median of those falls was 0.4 eV (17% of the gap), and the largest 1.9 eV. Counting unstable charges too, 27 of 424 states fell by over 0.1 eV. This record's values include no such further random structures.", "To scale any error here, 0.1 eV is 1.6% of this crystal's gap in HSE06. The tests and other runs of ours that the methods' notes cite mostly used earlier builds of the programs."], "on r²SCAN": ["Aligned by the mean electrostatic potential, HSE06's valence-band top lies 0.83 eV below r²SCAN's, and its conduction-band bottom 0.31 eV above r²SCAN's, whose gap is 5.12 eV with the supercell's settings. Unless it is said below, a deep level stays put while those edges move, so its depth changes by that edge's shift.", "With r²SCAN, VASP also relaxed the states that are stable or nearly so in a larger supercell, of 160 atoms whose images lie 12.0 Å apart, and corrected them likewise. That changed their energies by −0.03 eV at +2, −0.02 eV at +1 and 0.00 eV at 0. The results include those changes, while the structures and the relaxation that follows a capture are the first cell's. Any other charge takes the change of the nearest one that was repeated. Counting from the valence-band top, the first cell alone gave (+2/+1) at 2.34 eV; (+1/0) at 2.41 eV.", "At a charge of +2, it has 8 O at 2.10 to 2.33 Å, where Y had 8 O at 2.31 to 2.44 Å. At a charge of +1, with one unpaired electron and 31% of the atoms' spin on one Sb, it has 8 O at 2.22 to 2.41 Å, where Y had 8 O at 2.31 to 2.44 Å. At a charge of 0, it has 8 O at 2.34 to 2.51 Å, where Y had 8 O at 2.31 to 2.44 Å.", "At a charge of +1 the defect can capture an electron from the conduction-band bottom, which frees 3.82 eV. The atoms then move, by 1.4 amu^½ Å in mass-weighted distance, and give 1.10 eV to phonons, so the emission peaks at 2.73 eV. Of that relaxation, 0.41 eV is the correction for the cell's size, mostly for the ions' polarisation beyond it. The motion and its forces are only those within the cell. By the forces that set off that motion, the phonons' mean energy is 72 meV, and so the Huang–Rhys factor is 15. That makes the band 0.66 eV wide at half its height in the cold, and 0.70 eV at 300 K. The two states' parabolas cross 1.7 eV up, which is the classical barrier to capture without light. Any error in HSE06's gap passes into these energies. Stiff modes rule the phonons' mean energy, so the Huang–Rhys factor is a lower bound. The electron is taken from its band's edge, though by this method it first traps itself in this crystal, by perhaps 0.25 eV, which would lower the zero-phonon line by as much. In our tests of an earlier version of this method in GaN, emission peaks were 0.15 to 0.9 eV too low, or 4 to 26% of its gap.", "O₂ is taken as no richer than at 1000 K and 1 bar, and all else is at 0 K. With the Fermi level less than 1.72 eV above the valence-band top its energy is below zero, so it would form until it had pushed the Fermi level back.", "The charge +1 is stable by only 0.04 eV, which is within this method's error, so it may not be stable at all. HSE06 often makes so wide a gap too narrow, by a few tenths of an eV or, in the widest, by over 2 eV, so levels may lie further from one edge or both than is given, and one just inside the true gap may be missed. The edges' error also passes into the formation energies of charged states, and of those with a shallow or localised carrier.", "The chemical potentials rest on energies at 0 K in r²SCAN, by our DFT code, of the elements, the host and any competing phases, each relaxed within its symmetry and searched for lower magnetic states in small cells. Those phases were picked from lists of known and predicted crystals by earlier calculations and learned potentials' estimates, so one may have been missed. Unmeasured cells that seem to be only the host with a little of the guest weren't counted.", "The formation energy depends only on the difference between the two chemical potentials, and other pairs may give the same.", "The potentials depend on a compound of which our lists have no measured structure. If it isn't really so stable, the defect would usually cost less."], "on HSE06": ["Our DFT code then relaxed the perfect cell and three of the defect's structures in HSE06, on the same lattice. The perfect cell's atoms moved by up to 0.01 Å, which gained 0.02 eV, and the defect's structures were given the same moves beforehand. The valence-band top and the gap of 6.28 eV are HSE06's by our DFT code for the crystal's own cell, whose atoms were relaxed likewise, but on a k-mesh and with its symmetry kept. That widened the gap by 0.03 eV.", "At each structure's end our DFT code searched for a lower electronic state, with the net spin free. The atoms were held in that search, so it can miss a state that is lower only once they have moved. For the states that count it found none more than 0.03 eV lower.", "With r²SCAN, VASP also relaxed the states that are stable or nearly so in a larger supercell, of 160 atoms whose images lie 12.0 Å apart, and corrected them likewise. That changed their energies by −0.03 eV at +2, −0.02 eV at +1 and 0.00 eV at 0. HSE06 wasn't run in that cell, and its energies at those charges are given the same changes. Any other charge takes the change of the nearest one that was repeated.", "As the Fermi level rises through the gap, the defect's charge goes from +2 to 0. (+2/0) lies 2.31 eV above the valence-band top and 3.97 eV below the conduction-band bottom. It takes more than one electron at once, but there the charge +1 lies 0.03 eV higher, so near that a negative U isn't shown. No negative state was found to be stable in the gap.", "Counting from the valence-band top, the study from r²SCAN's energies, in HSE06's gap of 6.25 eV on r²SCAN's structure, has (+2/+1) at 2.36 eV; (+1/0) at 2.43 eV.", "At a charge of +2, it has 8 O at 2.09 to 2.33 Å, where Y had 8 O at 2.30 to 2.44 Å. At a charge of 0, it has 8 O at 2.33 to 2.50 Å, where Y had 8 O at 2.30 to 2.44 Å.", "The defect's own relaxation in HSE06 gained 0.01 eV at +2, 0.01 eV at +1 and 0.00 eV at 0.", "The following capture's numbers are only for information, and aren't settled, since one of its two states isn't counted as stable. At a charge of +2 the defect can capture an electron from the conduction-band bottom, which frees 3.94 eV. The atoms then move, by 1.5 amu^½ Å in mass-weighted distance, and give 1.36 eV to phonons, so the emission peaks at 2.59 eV. Of that relaxation, 0.41 eV is the correction for the cell's size, mostly for the ions' polarisation beyond it. The motion and its forces are only those within the cell. By the forces that set off that motion, the phonons' mean energy is 76 meV, and so the Huang–Rhys factor is 18. That makes the band 0.75 eV wide at half its height in the cold, and 0.80 eV at 300 K. The two states' parabolas cross 1.2 eV up, which is the classical barrier to capture without light. Any error in HSE06's gap passes into these energies. This capture is at the level (+2/+1), 2.34 eV above the valence-band top and 3.94 eV below the conduction-band bottom. That isn't among the levels above, since the state at a charge of +1 misses being stable by 0.03 eV where it comes nearest. In that state, with one unpaired electron, it has 8 O at 2.22 to 2.42 Å, where Y had 8 O at 2.30 to 2.44 Å.", "HSE06 often makes so wide a gap too narrow, by a few tenths of an eV or, in the widest, by over 2 eV, so levels may lie further from one edge or both than is given, and one just inside the true gap may be missed."], "on DD-RSH-CAM": ["Our DFT code then relaxed the perfect cell and three of the defect's structures in DD-RSH-CAM, on the same lattice. The perfect cell's atoms moved by up to 0.02 Å, which gained 0.08 eV, and the defect's structures were given the same moves beforehand. The valence-band top and the gap of 8.08 eV are DD-RSH-CAM's by our DFT code for the crystal's own cell, whose atoms were relaxed likewise, but on a k-mesh and with its symmetry kept. That widened the gap by 0.01 eV. DD-RSH-CAM's share of exact exchange falls from 100% at short range to 29% at long range, which is the inverse of the crystal's electronic permittivity, and is half way between at 0.3 Å.", "At each structure's end our DFT code searched for a lower electronic state, with the net spin free. The atoms were held in that search, so it can miss a state that is lower only once they have moved. For the states that count it found none more than 0.03 eV lower.", "With r²SCAN, VASP also relaxed the states that are stable or nearly so in a larger supercell, of 160 atoms whose images lie 12.0 Å apart, and corrected them likewise. That changed their energies by −0.03 eV at +2, −0.02 eV at +1 and 0.00 eV at 0. DD-RSH-CAM wasn't run in that cell, and its energies at those charges are given the same changes. Any other charge takes the change of the nearest one that was repeated.", "As the Fermi level rises through the gap, the defect's charge goes from +2 to 0. (+2/0) lies 3.52 eV above the valence-band top and 4.56 eV below the conduction-band bottom. It takes more than one electron at once, but there the charge +1 lies 0.07 eV higher, so near that a negative U isn't shown. No negative state was found to be stable in the gap.", "Counting from the valence-band top, the study from r²SCAN's energies, in HSE06's gap of 6.3 eV, has (+2/+1) at 2.36 eV; (+1/0) at 2.43 eV. That puts (+2/+1) 3.90 eV and (+1/0) 3.82 eV below HSE06's conduction-band bottom.", "At a charge of +2, it has 8 O at 2.06 to 2.35 Å, where Y had 8 O at 2.30 to 2.46 Å. At a charge of 0, it has 8 O at 2.31 to 2.52 Å, where Y had 8 O at 2.30 to 2.46 Å.", "The defect's own relaxation in DD-RSH-CAM gained 0.04 eV at +2, 0.02 eV at +1 and 0.01 eV at 0.", "The following capture's numbers are only for information, and aren't settled, since one of its two states isn't counted as stable. At a charge of +2 the defect can capture an electron from the conduction-band bottom, which frees 4.49 eV. The atoms then move, by 1.5 amu^½ Å in mass-weighted distance, and give 1.40 eV to phonons, so the emission peaks at 3.09 eV. Of that relaxation, 0.42 eV is the correction for the cell's size, mostly for the ions' polarisation beyond it. The motion and its forces are only those within the cell. By the forces that set off that motion, the phonons' mean energy is 77 meV, and so the Huang–Rhys factor is 18. That makes the band 0.77 eV wide at half its height in the cold, and 0.82 eV at 300 K. The two states' parabolas cross 1.7 eV up, which is the classical barrier to capture without light. Any error in DD-RSH-CAM's gap passes into these energies. This capture is at the level (+2/+1), 3.58 eV above the valence-band top and 4.49 eV below the conduction-band bottom. That isn't among the levels above, since the state at a charge of +1 misses being stable by 0.07 eV where it comes nearest. In that state, with one unpaired electron and 74% of the atoms' spin on one Sb and four O, it has 8 O at 2.19 to 2.43 Å, where Y had 8 O at 2.30 to 2.46 Å.", "In our tests on oxides of Zn, Cd or main-group metals, DD-RSH-CAM's gap was usually wider than the measured one, in nine of them by 0.7 eV on average. So this gap may be too wide, and levels may lie nearer one edge or both than is given."]}, "run_times": ["HSE06 single point, with a search for lower states, in our DFT code, 2 runs (80 atoms): 205 to 287 s each on 8 vCPUs (AMD EPYC).", "HSE06 relaxation, with a search for lower states, in our DFT code, 4 runs (80 atoms): 130 to 929 s each on 8 vCPUs (AMD EPYC, Intel Xeon).", "HSE06 band edges of the host in our DFT code (80 atoms): 66 s on 16 vCPUs (AMD EPYC).", "HSE06 relaxation of the host's own cell in our DFT code (80 atoms): 94 s on 8 vCPUs (AMD EPYC).", "HSE06 band edges of the host in our DFT code (80 atoms): 434 s on 8 vCPUs (Intel Xeon).", "DD-RSH-CAM single point, with a search for lower states, in our DFT code, 2 runs (80 atoms): 325 to 432 s each on 8 vCPUs (AMD EPYC).", "DD-RSH-CAM relaxation, with a search for lower states, in our DFT code, 4 runs (80 atoms): 237 to 1,217 s each on 8 vCPUs (AMD EPYC, Intel Xeon).", "DD-RSH-CAM band edges of the host in our DFT code (80 atoms): 80 s on 16 vCPUs (AMD EPYC).", "DD-RSH-CAM relaxation of the host's own cell in our DFT code (80 atoms): 570 s on 8 vCPUs (Intel Xeon).", "DD-RSH-CAM band edges of the host in our DFT code (80 atoms): 540 s on 8 vCPUs (Intel Xeon).", "HSE06 single point of a reference in our DFT code, 2 runs (2 atoms): 32 to 36 s each on 8 vCPUs (AMD EPYC).", "r²SCAN single point, with a search for lower states, in our DFT code, 4 runs (80 atoms): 45 to 156 s each on 8 vCPUs (AMD EPYC, Intel Xeon).", "r²SCAN single point of a reference in our DFT code, 2 runs (2 atoms): 5 to 11 s each on 8 vCPUs (AMD EPYC, Intel Xeon).", "G₀W₀ of the host in our DFT code (80 atoms): 156 s on 16 vCPUs (Intel Xeon).", "G₀W₀ of a doped supercell in our DFT code, 2 runs (80 atoms): 127 to 131 s each on 16 vCPUs (Intel Xeon)."]}